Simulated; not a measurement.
{"formula": "Mg2O(SO4)", "space_group": "C2/m", "property": "relaxed structure and formation energy", "method": {"name": "r²SCAN", "program": "dft", "known_error": "On oxides and halides in our tests, it missed measured formation enthalpies by 0.07 eV per atom and volumes by 1% on average. Its competing phases and elements may have used any of our builds. Put on one zero, their energies agreed within 0.13 meV per atom in nine of ten, but about one magnetic run in fifty ended in another state."}, "notes": ["The hull is built from a list of measured and predicted phases of these elements, in the same method. Most of those were relaxed by a learned potential and then loosely by DFT, which in a few left the potential's cell as it was.", "A label such as Mg1 counts that element's sites, in the structure's order.", "The formation energy is relative to hcp Mg, orthorhombic S₈ and O₂ molecules.", "Our list of phases has no other structure of this formula, so none was compared.", "The gap in r²SCAN is typically 20 to 30% too narrow, by our tests."], "values": {"formation_energy_eV_per_atom": -2.285, "energy_above_hull_meV_per_atom": 50, "cohesive_energy_eV_per_atom": 4.86, "band_gap_eV": 5.35, "gap_is_direct": true, "least_direct_gap_eV": 5.35, "density_g_per_cm3": 2.64, "volume_Å3_per_atom": 12.61, "magnetic_order": "none", "dimensions_of_bonding": 3, "is_polar": false, "nearest_neighbours_Å": {"S–O": 1.45, "Mg–O": 1.91}, "neighbours": {"Mg1": "6 O (2 at 1.91, 2 at 2.20 and 2 at 2.35 Å, the nearest two 180° apart) [MgO₆ octahedron, uneven bonds, angles 78 to 102°]", "Mg2": "5 O at 1.92 to 2.09 Å", "S": "4 O (1 at 1.45, 1 at 1.48 and 2 at 1.49 Å)", "O1": "4 Mg (2 at 1.91, 1 at 1.92 and 1 at 2.02 Å)", "O2": "1 S at 1.45 Å and 1 Mg at 1.99 Å", "O3": "1 S at 1.48 Å and 2 Mg at 2.35 Å", "O4": "1 S at 1.49 Å and 2 Mg at 2.09 and 2.20 Å"}, "shortest_distances_of_other_pairs_Å": {"Mg–Mg": 2.81}, "lowest_mixture_of_other_formulas": [{"formula": "MgSO4", "space_group": "Cmcm", "share_of_atoms": 0.75, "formation_energy_eV_per_atom": -2.123, "structure_is_from": "the Materials Project"}, {"formula": "MgO", "space_group": "Fm-3m", "share_of_atoms": 0.25, "formation_energy_eV_per_atom": -2.973, "structure_is_from": "the Materials Project"}], "energy_above_that_mixture_meV_per_atom": 50}, "structure": {"cell": {"a": 9.616, "b": 6.316, "c": 7.85, "beta": 122.18}, "sites": [["Mg", "4e", 0.25, 0.25, 0], ["Mg", "4i", 0.0714, 0, 0.2095], ["S", "4i", 0.3839, 0, 0.7054], ["O", "4i", 0.1578, 0, 0.0384], ["O", "4i", 0.2666, 0, 0.4891], ["O", "4i", 0.2977, 0, 0.8158], ["O", "8j", -0.0089, 0.3095, 0.7639]], "relaxed_in": "r²SCAN", "before_relaxation": {"source": "a calculated one from the Open Quantum Materials Database", "space_group": "C2/m", "cell": {"a": 9.365, "b": 6.235, "c": 7.515, "beta": 120.23}, "sites": [["Mg", "4e", 0.25, 0.25, 0], ["Mg", "4i", 0.0659, 0, 0.2148], ["S", "4i", 0.3944, 0, 0.6921], ["O", "4i", 0.1557, 0, 0.0365], ["O", "4i", 0.279, 0, 0.4712], ["O", "4i", 0.3056, 0, 0.8102], ["O", "8j", 0.002, 0.3058, 0.7475]]}}, "notes_on_the_results": {"notes": ["DFT reaches this structure both by itself and after a learned potential has taken the relaxation's first steps. No distortion of lower symmetry was looked for, except any that an order of spins or orbitals brings, so the crystal may be unstable against one.", "Through its 6 O, Mg1 shares edges with 4 Mg, and corners with 2 Mg (Mg–O–Mg 121°) and 4 S. Through its 5 O, Mg2 shares edges with 3 Mg, and corners with 2 Mg (Mg–O–Mg 121°) and 3 S. Through its 4 O, S shares corners with 7 Mg.", "The relaxed crystal is itself among the listed phases, one from OQMD.", "No moments survive from a start with parallel spins.", "The band gap is direct, at Γ. The valence bands are as high at the zone-boundary point k = (0, 0, 0.5), to within 0.01 eV. Here k is in the reciprocal axes of the conventional cell."]}, "run_times": {"relaxation_and_ground_state": ["The learned potential PET-MAD, first guess at the structure, which DFT may not use (16 atoms): 12 s on 4 vCPUs (Intel Xeon).", "r²SCAN single point, 2 runs (16 atoms, 48 k-points, spin-polarised): 12 to 15 s each on 4 vCPUs (AMD EPYC).", "r²SCAN single point (16 atoms, 192 k-points): 8 s on 16 vCPUs (AMD EPYC).", "r²SCAN relaxation, 2 runs (16 atoms): 7 s (48 k-points, 6 steps) and 7 s (45 k-points, 7 steps) on 16 vCPUs (AMD EPYC).", "r²SCAN single point with band energies (16 atoms, 48 k-points, bands at 107 k-points): 10 s on 16 vCPUs (AMD EPYC).", "r²SCAN single point with band energies (16 atoms, 48 k-points, bands at 21 k-points): 9 s on 4 vCPUs (AMD EPYC).", "Together these used 12 vCPU-minutes."]}}